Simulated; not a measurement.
{"fragment": "SiH2I2", "formula": "SiH2I2", "face": "CoSi(100)", "about": "Part of a network of reactions for the thermal atomic layer deposition of CoSi on itself. The slab was cut from the crystal at rev-vdW-DF2's lattice (a = 4.419 Å), and is 7.5 Å thick, with its lowest 50% of atoms held and Co and Si outermost. In rev-vdW-DF2 it had the lowest surface energy, by only 1 to 3%, of 29 endings of 6 low-index faces that aren't polar, each in its smallest cell, at chemical potentials midway between those of the film's equilibria with its two neighbouring solids. In rev-vdW-DF2's tests of this slab with Cl, CO and an adatom, a finer k-mesh than the energies' moved an energy of adsorption by up to 0.008 eV (0.5%), a wider cell (where the site was the same) by 0.005 eV (0.3%), and more held layers by 0.01 eV (0.7%), where the percentages are of those energies' mean size. The clean slab has no moment in rev-vdW-DF2, but r²SCAN+rVV10 has a magnetic state that is 20 meV an atom lower, which isn't used.", "method": "Plane-wave PAW DFT. rev-vdW-DF2 made the structures and vibrations, from starts that learned potentials proposed, and r²SCAN+rVV10, optB88-vdW and RPBE are single points on those structures. optB88-vdW is close kin to rev-vdW-DF2, so their agreement shows little, and RPBE has no dispersion, so it binds large fragments too weakly. A star marks what is adsorbed. Each fragment is alone in its cell on a clean face, where a film that grows is crowded and rough. Energies are electronic, with no zero-point energy unless they say so. The slab is Co48Si48, with its lowest 48 atoms held, in a cell of 1.17 nm² by 25 Å, with a dipole correction. Its k-mesh is 2×2 shifted for structures and 3×3 for energies, which are extrapolated from a Gaussian smearing of 0.2 eV. Each energy had a search for lower electronic states. rev-vdW-DF2's also tested for a magnet, and the other methods have spin only where it found one. Free molecules and solids were relaxed in rev-vdW-DF2 too, in cells and meshes of their own, and each method has one cutoff for them and the slab. Atoms count as bonded within 1.22 times the sum of their covalent radii plus 0.1 Å, and hollows of different stacking aren't told apart. Wavenumbers are with the slab held still, so by the reduced mass the stretch of a bond to one of its atoms is too low, by up to about half where that atom is much the lighter.", "search": "The learned potential PET-MAD relaxed 112 starts, which were made by bringing the free molecule down onto the face, and as that could put its centre on the slab, 48 more that were docked. It then tried 64 changes to the lowest. Another learned potential relaxed 144 more starts. DFT relaxed 4 of the proposed structures.", "known_errors": ["Against 9 binding energies of H, O and small molecules on Ru, Rh and Ir, derived from measurements, the mean absolute error was 0.33 eV (29% of the mean size) in rev-vdW-DF2, 0.49 (43%) in r²SCAN+rVV10, 0.33 (29%) in optB88-vdW and 0.29 (25%) in RPBE. In rev-vdW-DF2, all of them were too strong. RPBE's error is mostly that of NH₃ and two alkanes, which it binds too weakly or not at all. In rev-vdW-DF2, 7 differences between them of over 0.2 eV (0.61 on average) were 25% off, and 100% had the right sign. So rev-vdW-DF2 missed our pass mark (0.2 eV and 25%, with differences under 50% off and 85% right in sign). Trends between faces are barely tested. No measured case had a halogen, a precursor or a large ligand, or was on Mo or a compound.", "A random 75 early fragments were searched again, about three times as hard and from another seed. In rev-vdW-DF2 that found a state over 0.1 eV lower (3% of a mean formation energy) in 6 of them, by at most 0.8 eV. The larger ones among them had had about 50 to 65 starts on PET-MAD, where later ones have 112."], "first_starts_that_became_something_else_on_PET-MAD": {"SiHI2* + H*": 21, "SiH2I* + I*": 14}, "adsorption_energy_eV": {"reaction": "SiH2I2(g) → SiH2I2*", "rev-vdW-DF2": -2.5, "r²SCAN+rVV10": -2.73, "optB88-vdW": -2.39, "RPBE": -1.22, "range": "1.51 eV, 68% of their mean size (0.34 eV without RPBE)", "signs": "agree"}, "formation_energy_eV": {"reaction": "2 HI(g) + SiH4(g) → SiH2I2* + 2 H2(g)", "rev-vdW-DF2": -3.83, "r²SCAN+rVV10": -4.14, "optB88-vdW": -3.76, "RPBE": -2.45, "range": "1.69 eV, 48% of their mean size (0.38 eV without RPBE)", "signs": "agree"}, "desorption": {"about": "Whole, by detailed balance with an ideal gas, assuming that every collision sticks with no barrier, on 15 sites a nm². It may react sooner. The adsorbate's atoms vibrate harmonically on a rigid slab, with imaginary modes and those under 50 cm⁻¹ raised to that, which understates the entropy of what is loosely bound.", "°C": [200, 300, 400], "rev-vdW-DF2_zero_point_change_on_adsorbing_eV": -0.03, "free_energy_of_adsorption_at_10_Pa_eV": {"rev-vdW-DF2": [-1.2, -0.94, -0.68], "r²SCAN+rVV10": [-1.44, -1.17, -0.91], "optB88-vdW": [-1.1, -0.83, -0.57], "RPBE": [0.07, 0.34, 0.6]}, "log10_rate_constant_per_s": {"rev-vdW-DF2": [-9.2, -4.6, -1.5], "r²SCAN+rVV10": [-11.6, -6.7, -3.2], "optB88-vdW": [-8.0, -3.7, -0.7], "RPBE": [4.5, 6.6, 8.1], "range": [16.1, 13.3, 11.3], "range_without_RPBE": [3.6, 3.0, 2.5]}}, "in_rev-vdW-DF2": {"bonded": "I to 1 Co; Si to 1 Co and 1 Si; H to 1 Co; I to 1 Co and 1 Si", "bonds_to_the_slab_Å": {"I1–Co(s)": [2.61], "Si2–Co(s)": [2.16], "Si2–Si(s)": [2.64], "H4–Co(s)": [1.52], "I5–Co(s)": [2.6], "I5–Si(s)": [3.0]}, "own_bonds_Å": {"I1–Si2": 2.65, "Si2–H3": 1.5, "Si2–H4": 1.9, "Si2–I5": 3.06}, "bader_charge_e": -0.17, "bader_charges_e": {"I1": -0.3, "Si2": 1.28, "H3": -0.61, "H4": -0.24, "I5": -0.28}, "work_function_eV": {"clean": 4.79, "with_it": 4.71}, "d_band_centre_of_the_bonded_atoms_when_clean_eV": -1.05, "largest_move_of_a_slab_atom_Å": 0.21, "wavenumbers_cm-1": "36 46 48 74 101 104 140 215 343 405 550 598 741 1836 2118", "poses_and_their_eV_above_it_on_the_structures_mesh": [["I to 1 Co; Si to 1 Co and 1 Si; H to 1 Co; I to 1 Co and 1 Si", 0.0], ["I to 1 Co and 1 Si; Si to 1 Co and 1 Si; H to 1 Co; I to 1 Co", 0.01]], "structure_Å": "I1 0.00 0.00 2.48; Si2 2.12 1.51 2.02; H3 2.32 1.94 3.43; H4 2.77 3.20 1.42; I5 4.64 -0.16 2.51; Co(s) -0.80 -0.50 0.05; Si(s) 3.27 0.42 -0.10; Co(s) 2.30 2.55 0.13; Co(s) 5.38 -0.55 0.05"}, "doubts": ["Some of these results are doubtful; see the notes after them."], "notes_on_the_results": {"doubts": ["In DFT 1 of its 4 starts didn't stay whole, and the lowest of those became SiHI2* + H*, so this minimum may be a high and short-lived one, whose energy is no guide to how strongly the face binds it."]}, "run_times": ["a search for a fragment's poses with the learned potential PET-MAD (101 atoms): 1,307 s on 16 vCPUs (AMD EPYC).", "relaxations with a learned potential, and not DFT (101 atoms): 20 s on one shared H100.", "rev-vdW-DF2 relaxation of a slab, 5 runs (96 to 101 atoms): 26 to 216 s each on 16 vCPUs (AMD EPYC).", "rev-vdW-DF2 single point on a slab, with a search for lower electronic states, 3 runs (96 to 101 atoms): 18 to 708 s each on 16 vCPUs (AMD EPYC).", "r²SCAN+rVV10 single point on a slab, with a search for lower electronic states, 2 runs (96 to 101 atoms): 173 to 230 s each on 16 vCPUs (AMD EPYC).", "optB88-vdW single point on a slab, with a search for lower electronic states, 2 runs (96 to 101 atoms): 42 to 74 s each on 16 vCPUs (AMD EPYC).", "RPBE single point on a slab, with a search for lower electronic states, 2 runs (96 to 101 atoms): 36 to 77 s each on 16 vCPUs (AMD EPYC).", "rev-vdW-DF2 force constants of an adsorbate by finite differences in the DFT code (101 atoms): 688 s on 16 vCPUs (AMD EPYC)."]}